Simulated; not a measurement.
{"title": "Diffusion of Nb through hexagonal MoC, by Mo vacancies", "series": ["Guests in hexagonal MoC, on the Mo site", "Nb in conducting carbides, on a metal's site"], "method": "Plane-wave PAW DFT in our DFT code, in a neutral periodic cell of the ideal crystal, of fixed size, at 0 K, with no zero-point energy or spin–orbit coupling. The learned potential PET-OMat-S 1.0 proposed starting structures, and gives none of the values. r²SCAN relaxed them with quicker settings: a 2×2×2 k-mesh, a smearing of 0.2 eV, coarser grids, larger cores for a host's late metals, and plane waves that fade out around 390 eV. r²SCAN's energies are single points at those structures, on a 6×6×6 mesh (interpolated from a coarser one) with that cutoff at 450 eV and a search for lower electronic and magnetic states, and are extrapolated from a smearing of 0.1 eV to none. PBEsol, RPBE and optB86b-vdW gave single points on the coarse mesh, with spin only where r²SCAN has moments and with those structures stretched to each one's own lattice, and take r²SCAN's correction for the mesh.", "search": "The potential found 22 forms and tried 88 paths between them. r²SCAN then made 16 relaxations, screened the saddles that could matter by single points, and made 8 climbing-image elastic bands, from bent starts. No saddle's vibrations were calculated. The search allows one vacancy, within 5.1 Å of the guest, and at most one host atom on a wrong site, so it leaves out clusters of vacancies. This is diffusion through the perfect lattice, while in a real film grain boundaries are often much faster.", "definitions": "The migration barrier is the highest saddle of the lowest path found on which the guest can travel without end, over the defect's lowest form. The pair has to travel as a whole, so the vacancy must also get round the guest, or leave it and come back. A binding energy is positive where the two attract. The activation energies are the highest saddle over the lone guest on its site, with and without the cost of making the vacancy, and hold at low temperature while few guests are paired. But where a vacancy costs less than the binding energy, most guests on these sites are paired in equilibrium, so the one with equilibrium vacancies counts from the pair, and equals the migration barrier. Clusters aren't allowed for. A guest that prefers another sort of site has to pay that difference too. A removed host atom goes to a reservoir at either of two limits. Each is where the host meets that pure element (body-centred cubic Mo; diamond) or, if that comes first, where the other element's vacancies cost nothing. Each method has its own limits, which are named as in r²SCAN. These are outer bounds, which ignore antisites, the host's other compounds and any that the guest would form. A relaxation volume is by how much the defect would swell the crystal at a fixed shape (which the bulk modulus also assumes), and directions are on the conventional cell's three axes.", "known_errors": "Against measurements, the main method's activation energies with equilibrium vacancies, taken at a pure element's chemical potential or midway between the two and not at these records' narrower limits, were 51% off on average (2.25 eV, and at worst 101% too high, for Mo in MoSi₂) for 10 cases in TiC, ZrC, NbC, NiAl, MoSi₂, TiSi₂, CoSi₂ and TiN, and 9 were too high. That misses our mark for the values. The other functionals erred alike. The cell's size and the search's limits explain a part. The rest, which wasn't tested, is probably that real samples are off stoichiometry, and diffuse by clusters of defects or along boundaries. So diffusion in a real film may be many decades faster. The barrier wasn't checked apart from the other terms. In tests, a final mesh 1.6 times as dense moved 9 barriers by 0.01 eV on average (0.4% of their size, and 0.03 eV at most), and 21 vacancies' formation energies by 0.03 eV on average (1.4% of their size, and 0.13 eV at most). Cells of twice the size moved 14 barriers by 0.09 eV on average (3.0% of their size, and 0.39 eV at most), and 12 vacancies' formation energies by 0.07 eV on average (2.3% of their size, and 0.29 eV at most). VASP in our DFT code's place moved 7 barriers by 0.01 eV on average (0.3% of their size, and 0.02 eV at most), and 4 vacancies' formation energies by 0.01 eV on average (0.3% of their size, and 0.02 eV at most). The search can miss a lower path or form. Of 53 routes that a test searched again, twice as hard and with other potentials, 4 ended with a saddle or a resting form over 0.1 eV lower, and 2 with one that much higher, by up to 23% of the barrier. Binding energies are less sure in proportion. The denser mesh moved 7 of them by 0.03 eV on average (9% of their size, and 0.06 eV at most), and the larger cells moved 10 by 0.04 eV (10%, and 0.14 eV at most).", "host": {"name": "hexagonal MoC", "structure": "WC type", "space_group": "P-6m2 (187)", "r²SCAN lattice constants, Å": [2.912, 2.912, 2.817], "r²SCAN bulk modulus, GPa": 365, "supercell": "128 sites, at least 11.27 Å from their images", "formation energy, eV per atom": {"r²SCAN": -0.21, "PBEsol": -0.23, "RPBE": -0.18, "optB86b-vdW": -0.23}, "r²SCAN mean Bader charges, e": {"Mo": 1.34, "C": -1.34}, "r²SCAN chemical potentials, in eV from the pure elements'": {"Mo-rich": {"Mo": 0.0, "C": -0.43}, "C-rich": {"Mo": -0.43, "C": 0.0}}}, "values": {"migration barrier, eV": {"r²SCAN": 3.05, "PBEsol": 3.2, "RPBE": 2.97, "optB86b-vdW": 3.11}, "vacancy's formation energy, eV": {"against pure Mo": {"r²SCAN": 5.99, "PBEsol": 6.28, "RPBE": 5.59, "optB86b-vdW": 6.09}, "Mo-rich": {"r²SCAN": 5.99, "PBEsol": 6.28, "RPBE": 5.59, "optB86b-vdW": 6.09}, "C-rich": {"r²SCAN": 5.56, "PBEsol": 5.83, "RPBE": 5.22, "optB86b-vdW": 5.64}}, "activation energy with equilibrium vacancies, eV": {"Mo-rich": {"r²SCAN": 8.79, "PBEsol": 9.25, "RPBE": 8.33, "optB86b-vdW": 8.98}, "C-rich": {"r²SCAN": 8.36, "PBEsol": 8.8, "RPBE": 7.96, "optB86b-vdW": 8.53}}, "binding energy of the lowest pair, eV": {"r²SCAN": 0.25, "PBEsol": 0.23, "RPBE": 0.23, "optB86b-vdW": 0.22}, "activation energy at a fixed concentration of vacancies, eV": {"r²SCAN": 2.8, "PBEsol": 2.97, "RPBE": 2.74, "optB86b-vdW": 2.89}, "r²SCAN binding energy of a pair 5.04 Å apart, partly with the quicker settings, eV": 0.04, "the path's highest hop that moves the guest": {"in which": "the guest moves 2.8 Å", "its top over the lowest pair, eV": {"r²SCAN": 2.37, "PBEsol": 2.5, "RPBE": 2.34, "optB86b-vdW": 2.45}}, "directions": "That barrier is for travel within the (0 0 1) plane or any equivalent. A vacancy that goes further than 5.1 Å from the guest wasn't tried, and might open more directions at that barrier.", "migration barrier in all three dimensions (an upper bound), eV": {"r²SCAN": 3.15, "PBEsol": 3.27, "RPBE": 3.05, "optB86b-vdW": 3.19}, "agreement": "r²SCAN, PBEsol, RPBE and optB86b-vdW put the migration barrier from 2.97 to 3.20 eV, a spread of 8% of r²SCAN's value."}, "rates": {"about": "Each is log₁₀ of a rate in s⁻¹, as ν exp(−E/kT) with that functional's energy. ν is 4.4 THz, the frequency in a sine-shaped well of the limiting hop's r²SCAN height, length and mass. That leaves out the entropy and the number of equivalent hops, which can add two or more decades, and an error of 0.1 eV is 0.75 decades at 400 °C.", "one pair's passages over the highest saddle": {"100 °C": {"r²SCAN": -28.5, "PBEsol": -30.6, "RPBE": -27.5, "optB86b-vdW": -29.4}, "400 °C": {"r²SCAN": -10.2, "PBEsol": -11.3, "RPBE": -9.6, "optB86b-vdW": -10.7}, "800 °C": {"r²SCAN": -1.7, "PBEsol": -2.4, "RPBE": -1.3, "optB86b-vdW": -2.0}}}, "the lowest form, in r²SCAN": {"form": "The guest is on a site of Mo, 0.06 Å from its centre. Empty site: Mo (2.9 Å from the guest).", "guest's nearest atoms' distances, Å": {"C": [2.19, 2.19, 2.24, 2.24, 2.24, 2.24], "Mo": [2.82, 2.82, 2.85]}, "guest's Bader charge, e": 1.76, "guest's Bader volume, Å³": 10.9, "guest's moment, μB": 0.0, "relaxation volume, Å³": 0.1, "atoms around the guest (x y z from it, Å)": "C 1.45 -0.70 -1.49; C 1.44 -0.70 1.49; C -0.05 1.73 -1.43; C -0.05 1.73 1.43; C -1.52 -0.82 -1.43; C -1.52 -0.82 1.43; Mo -0.04 0.04 -2.82; Mo -0.04 0.04 2.82; Mo 2.85 0.03 0.00; Mo 1.41 2.56 0.00; Mo -1.50 -2.52 0.00; Mo -2.97 0.04 0.00; Mo -1.51 2.56 0.00"}, "the highest saddle, in r²SCAN": {"on a hop in which": "an atom of Mo moves 2.85 Å", "that atom's nearest atoms' distances, Å": {"C": [1.95, 1.95, 2.44, 2.44, 2.47, 2.47], "Mo": [2.45]}, "guest's nearest atoms' distances, Å": {"C": [2.19, 2.19, 2.24, 2.24, 2.25, 2.25], "Mo": [2.83, 2.83]}, "guest's Bader charge, e": 1.76, "guest's Bader volume, Å³": 10.9, "guest's moment, μB": 0.0, "relaxation volume, Å³": 2.6, "atoms around the guest (x y z from it, Å)": "C 1.45 -0.67 1.50; C 1.45 -0.67 -1.50; C -0.04 1.72 -1.43; C -0.04 1.73 1.43; C -1.54 -0.79 1.43; C -1.54 -0.79 -1.43; Mo -0.04 0.06 -2.83; Mo -0.04 0.06 2.83; Mo 2.86 0.05 0.00; Mo -1.57 -2.46 0.00; Mo -1.48 2.54 0.00; Mo 1.42 2.57 0.00; Mo -2.98 0.06 0.00"}, "path": {"about": "Energies here are r²SCAN's with the quicker settings, over form A, which is the lowest with the final ones. These hops can be repeated without end, and each round advances the guest by 2.52 Å along [1 -1 0] on average.", "forms": {"A": {"energy, eV": 0.0, "form": "The guest is on a site of Mo, 0.06 Å from its centre. Empty site: Mo (2.9 Å from the guest)."}, "B": {"energy, eV": 0.21, "form": "The guest is on a site of Mo, 0.0 Å from its centre. Empty site: Mo (5.0 Å from the guest)."}}, "hops": [{"from": "A", "to": "B", "in which": "an atom of Mo moves 2.85 Å", "top, eV": 3.06}, {"from": "B", "to": "A", "in which": "an atom of Mo moves 2.85 Å", "top, eV": 3.06}, {"from": "A", "to": "A", "in which": "an atom of Mo moves 2.88 Å", "top, eV": 3.01}, {"from": "A", "to": "A", "in which": "the guest moves 2.8 Å", "top, eV": 2.38}]}, "run_times": ["r²SCAN relaxation of the perfect supercell, in our DFT code (128 atoms): 54 s on 16 vCPUs (AMD EPYC).", "r²SCAN single points at the full cutoff, on the fine mesh with a search for lower electronic states, and on the coarse mesh, in our DFT code, 2 runs (127 to 128 atoms): 450 to 935 s each on 16 vCPUs (AMD EPYC, Intel Xeon).", "single points in PBEsol, RPBE, optB86b-vdW, in our DFT code, 2 runs (127 to 128 atoms): 96 to 112 s each on 8 vCPUs (AMD EPYC).", "relaxations of a reference crystal or molecule in each functional, in our DFT code, 8 runs (1 to 8 atoms): 4 to 15 s each on 8 vCPUs (AMD EPYC).", "a search for forms and paths with the learned potential PET-OMat-S 1.0, which only proposes structures (127 atoms): 1,109 s on 8 vCPUs (AMD EPYC).", "a stretch of the search for the lowest path, which is many r²SCAN relaxations and elastic bands, in our DFT code (127 atoms): 319 s on one H100.", "r²SCAN single points at the full cutoff, on the fine mesh with a search for lower electronic states, and on the coarse mesh, in our DFT code, 6 runs (127 to 128 atoms): 31 to 61 s each on one H100.", "single points in PBEsol, RPBE, optB86b-vdW, in our DFT code, 2 runs (127 to 128 atoms): 13 to 26 s each on one H100.", "a search for single sites' forms with the learned potential PET-OMat-S 1.0, which only proposes structures, 2 runs (127 to 128 atoms): 57 to 419 s each on 4 vCPUs (AMD EPYC).", "r²SCAN relaxations of one site, in our DFT code, 2 runs (127 to 128 atoms): 352 to 503 s each on 8 vCPUs (AMD EPYC, AMD EPYC 9755)."]}